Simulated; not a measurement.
{"formula": "BaY2PtO5", "space_group": "P4/mbm", "property": "band gap under pressure", "method": {"name": "r²SCAN, from cells of slightly less and more volume with the shape and atoms relaxed, at 0 K", "program": "dft", "known_error": "In our tests of r²SCAN on nine mostly stiff crystals without moments, the gap's dE/d ln V was on average 1.0 eV from the measured one and its dE/dP 7 meV per GPa, though a soft crystal's error per GPa can be many times that."}, "notes": ["The slopes leave out spin–orbit coupling, which can change them.", "The remaining notes are on the crystal's structure and ground state.", "In our tests on compounds of Rh, Ir, Pd, Pt or Au with oxygen or a halogen, the gap in r²SCAN was typically 30 to 50% narrower than HSE06's, which may itself be too wide.", "With spin–orbit coupling a gap in r²SCAN is usually too narrow, so it needn't be nearer the real one than the gap without."], "caution": "Some of these results are doubtful; see the notes after them.", "structure": {"cell": {"a": 6.542, "c": 5.887}, "sites": [["Ba", "2a", 0, 0, 0], ["Y", "4h", 0.1743, 0.6743, 0.5], ["Pt", "2d", 0, 0.5, 0], ["O", "2b", 0, 0, 0.5], ["O", "8k", 0.3606, 0.8606, 0.2616]], "relaxed_in": "r²SCAN", "starting_structure": "a calculated one from the Alexandria database"}, "values": {"gap_slope_with_pressure_meV_per_GPa": null, "gap_slope_with_log_volume_eV": null, "least_direct_gap_slope_with_log_volume_eV": -1.08, "hydrostatic_bulk_modulus_GPa": 149}, "ground_state": {"method": "r²SCAN", "program": "dft", "energy_above_hull_meV_per_atom": 8, "band_gap_eV": 3.11, "band_gap_with_spin_orbit_eV": 2.92, "magnetic_order": "none"}, "notes_on_the_results": {"notes": ["With 2% less and more volume (steps of 0.02 in ln V), and the shape and atoms relaxed, the pressure changes by +3.11 and −2.86 GPa, which is a bulk modulus of 149 GPa. Each 1% of volume changes a by 0.36% and c by 0.27%.", "The r²SCAN gap changes by +43 meV when squeezed and by −61 meV when stretched. Those make no single slope. The squeezed side alone gives a dE/d ln V of −2.16 eV and the stretched side −3.07, and neither counts as a result.", "The least direct gap changes by +21 meV when squeezed and by −22 meV when stretched, so its dE/d ln V is −1.08 eV and its dE/dP is 7.2 meV per GPa."]}, "run_times": {"this_property": ["r²SCAN relaxation in a fixed cell, 5 runs (18 atoms, 144 k-points): from 12 s (1 step) to 32 s (3 steps) on 16 vCPUs (AMD EPYC), summing to 85 s.", "r²SCAN single point with band energies, 3 runs (18 atoms, 36 k-points): from 10 s (bands at 53 k-points) to 15 s (bands at 54 k-points) on 16 vCPUs (AMD EPYC), summing to 38 s.", "Together these used 33 vCPU-minutes."]}}